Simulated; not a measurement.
{"formula": "Ni2Pt", "space_group": "C2/m", "property": "magnetic ground state among collinear orders", "method": {"name": "r²SCAN", "program": "dft", "known_error": "On metals of V to Ni other than oxides and halides in our tests, it told rightly whether a magnet has a net moment or is an antiferromagnet in 82 of 96, made strong magnets' net moments 14% too large on average, and gave moments to 13 of 22 that have no magnetic order. Its competing phases and elements may have used one too. Put on one zero, their energies agreed within 0.13 meV per atom in nine of ten, but about one magnetic run in fifty ended in another state."}, "notes": ["The moments are spins alone, and a site's is that within a sphere whose radius is about 0.4 of its atom's shortest bond.", "A label such as Ni1 counts that element's sites, in the structure's order.", "The values with spin–orbit coupling rest on a further run, with no atom moved and the spins started along c. All the others leave it out.", "Moments that are too large can reverse the polarisation's sign, as they do in iron.", "In our tests r²SCAN made most magnetic metals' net moments too large, a few by over half. A weak moment can be several times too large, and even a large one may not be real."], "caution": "Some of these results are doubtful; see the notes after them.", "structure": {"cell": {"a": 8.098, "b": 3.696, "c": 5.171, "beta": 107.14}, "sites": [["Ni", "2a", 0, 0, 0], ["Ni", "2c", 0, 0, 0.5], ["Ni", "4i", 0.3316, 0, 0.1641], ["Pt", "4i", 0.34, 0, 0.6791]], "relaxed_in": "r²SCAN", "starting_structure": "a calculated one from the Alexandria database"}, "values": {"magnetic_order": "ferromagnetic", "kind_of_order_is_decided_in_this_method": true, "net_moment_μB_per_formula_unit": 2.06, "magnetisation_T": 0.65, "site_moments_μB": {"Ni1": 0.92, "Ni2": 0.89, "Ni3": 0.93, "Pt": 0.38}, "spin_polarisation_at_fermi_level_percent": -75, "with_spin_orbit": {"sizes_of_spin_moments_μB": {"Ni": 0.92, "Pt": 0.38}, "net_spin_moment_μB_per_formula_unit": 2.06}, "without_it_on_the_same_k_points": {"sizes_of_spin_moments_μB": {"Ni": 0.94, "Pt": 0.39}, "net_spin_moment_μB_per_formula_unit": 2.12}, "list_of_orders": [{"order": "parallel spins", "energy_meV_per_magnetic_atom": 0}, {"order": "spins opposed in 1/3 of the Ni1–Ni3 pairs at 2.58 Å, none of the Ni1–Ni2 pairs at 2.59 Å and all of the Ni2–Ni3 pairs at 3.61 Å (0.1 μB on Pt)", "energy_meV_per_magnetic_atom": 70}, {"order": "spins opposed in all of the Ni2–Ni3 pairs at 3.61 Å (0.9 μB on only 3/4 of the Ni and no moment on Pt)", "energy_meV_per_magnetic_atom": 77}]}, "ground_state": {"method": "r²SCAN", "program": "dft", "energy_above_hull_meV_per_atom": 9}, "notes_on_the_results": {"notes": ["By their coarse meshes of k-points, the list's energies can be several meV off.", "The polarisation is averaged over about 0.1 eV, and is negative since it favours the minority spin.", "This is the lowest state found from 25 collinear starts. The list's distances and energies, per Ni, are from rougher runs with fewer k-points, on the structure relaxed from parallel spins. With the two compared states relaxed and with the full k-points, the best other state lies 68 meV per Ni higher. The list leaves out further states, from +81 up."]}}